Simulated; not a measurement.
{"formula": "C28H22N2Nd2O18", "space_group": "P-1", "property": "electric field gradients and quadrupole couplings", "method": {"name": "r²SCAN+rVV10", "program": "our DFT code", "known_error": "In our tests on 74 crystals, 83 quadrupole couplings of various elements lay typically 10% from the measured ones, and within 25% four times in five, though small ones can be far off."}, "notes": ["The gradients are for atoms at rest. Vzz is the tensor's principal value of largest size. A coupling is the size of eQVzz/h, for the isotope's tabulated quadrupole moment Q (Stone, IAEA, INDC(NDS)-0833, 2021). A site's number counts its element's sites in the structure's order.", "Our tests had no ²H, and no ¹⁴N in a molecule. Where water or a CH₃, NH₃ or NH₄ group turns, a measured coupling is an average, and can be far smaller.", "Any hyperfine field from the 4f moments of Nd is left out.", "The remaining notes are on the crystal's structure and ground state.", "Nd is calculated as trivalent, with its 4f electrons held in the core, so their moment and levels are left out. Its PAW file is pslibrary's, regenerated with an added f projector that was set by agreement with VASP.", "The gap in r²SCAN+rVV10 is usually too narrow, but the 4f levels that are left out, above all Pr's and Tb's, can really lie inside a wide gap, and make the real one narrower still."], "caution": "Some of these results are doubtful; see the notes after them.", "values": {"sites": {"N": {"Vzz_1e21_V_per_m2": -4.93, "asymmetry": 0.21, "Vzz_axis": "at 88° to its shortest bond (to C)", "isotope": "14N", "quadrupole_coupling_size_MHz": 2.44, "highest_NQR_line_MHz": 1.96}, "H1": {"Vzz_1e21_V_per_m2": 2.92, "asymmetry": 0.05, "isotope": "2H", "quadrupole_coupling_size_MHz": 0.201, "highest_NQR_line_MHz": 0.154}, "H2": {"Vzz_1e21_V_per_m2": 3.41, "asymmetry": 0.11, "isotope": "2H", "quadrupole_coupling_size_MHz": 0.235, "highest_NQR_line_MHz": 0.183}, "H3": {"Vzz_1e21_V_per_m2": 2.83, "asymmetry": 0.07, "isotope": "2H", "quadrupole_coupling_size_MHz": 0.196, "highest_NQR_line_MHz": 0.15}, "H4": {"Vzz_1e21_V_per_m2": 3.08, "asymmetry": 0.1, "isotope": "2H", "quadrupole_coupling_size_MHz": 0.213, "highest_NQR_line_MHz": 0.165}, "H5": {"Vzz_1e21_V_per_m2": 2.7, "asymmetry": 0.1, "isotope": "2H", "quadrupole_coupling_size_MHz": 0.187, "highest_NQR_line_MHz": 0.145}, "H6": {"Vzz_1e21_V_per_m2": 2.5, "asymmetry": 0.09, "isotope": "2H", "quadrupole_coupling_size_MHz": 0.173, "highest_NQR_line_MHz": 0.134}, "H7": {"Vzz_1e21_V_per_m2": 4.18, "asymmetry": 0.11, "isotope": "2H", "quadrupole_coupling_size_MHz": 0.289, "highest_NQR_line_MHz": 0.225}, "H8": {"Vzz_1e21_V_per_m2": 2.77, "asymmetry": 0.08, "isotope": "2H", "quadrupole_coupling_size_MHz": 0.191, "highest_NQR_line_MHz": 0.147}, "H9": {"Vzz_1e21_V_per_m2": 2.9, "asymmetry": 0.07, "isotope": "2H", "quadrupole_coupling_size_MHz": 0.201, "highest_NQR_line_MHz": 0.154}, "H10": {"Vzz_1e21_V_per_m2": 3.68, "asymmetry": 0.14, "isotope": "2H", "quadrupole_coupling_size_MHz": 0.254, "highest_NQR_line_MHz": 0.2}, "H11": {"Vzz_1e21_V_per_m2": 2.89, "asymmetry": 0.07, "isotope": "2H", "quadrupole_coupling_size_MHz": 0.2, "highest_NQR_line_MHz": 0.153}, "Nd": {"Vzz_1e21_V_per_m2": null}, "C1": {"Vzz_1e21_V_per_m2": -3.56, "asymmetry": 0.44}, "C2": {"Vzz_1e21_V_per_m2": 2.84, "asymmetry": 0.14}, "C3": {"Vzz_1e21_V_per_m2": 3.72, "asymmetry": 0.33}, "C4": {"Vzz_1e21_V_per_m2": 2.06, "asymmetry": 0.11}, "C5": {"Vzz_1e21_V_per_m2": -3.0, "asymmetry": 0.37}, "C6": {"Vzz_1e21_V_per_m2": -3.76, "asymmetry": 0.4}, "C7": {"Vzz_1e21_V_per_m2": 2.32, "asymmetry": 0.27}, "C8": {"Vzz_1e21_V_per_m2": 3.84, "asymmetry": 0.62}, "C9": {"Vzz_1e21_V_per_m2": 2.22, "asymmetry": 0.13}, "C10": {"Vzz_1e21_V_per_m2": 2.84, "asymmetry": 0.22}, "C11": {"Vzz_1e21_V_per_m2": 2.62, "asymmetry": 0.28}, "C12": {"Vzz_1e21_V_per_m2": 3.66, "asymmetry": 0.27}, "C13": {"Vzz_1e21_V_per_m2": 2.72, "asymmetry": 0.05}, "C14": {"Vzz_1e21_V_per_m2": 3.7, "asymmetry": 0.32}, "O1": {"Vzz_1e21_V_per_m2": -11.6, "asymmetry": 0.92, "isotope": "17O", "quadrupole_coupling_size_MHz": 7.19, "highest_NQR_line_MHz": 1.93}, "O2": {"Vzz_1e21_V_per_m2": -13.1, "asymmetry": 0.49, "isotope": "17O", "quadrupole_coupling_size_MHz": 8.09, "highest_NQR_line_MHz": 2.32}, "O3": {"Vzz_1e21_V_per_m2": -12.7, "asymmetry": 0.65, "isotope": "17O", "quadrupole_coupling_size_MHz": 7.89, "highest_NQR_line_MHz": 2.21}, "O4": {"Vzz_1e21_V_per_m2": -10.8, "asymmetry": 0.8, "isotope": "17O", "quadrupole_coupling_size_MHz": 6.71, "highest_NQR_line_MHz": 1.83}, "O5": {"Vzz_1e21_V_per_m2": -14.8, "asymmetry": 0.81, "isotope": "17O", "quadrupole_coupling_size_MHz": 9.14, "highest_NQR_line_MHz": 2.49}, "O6": {"Vzz_1e21_V_per_m2": -13.4, "asymmetry": 0.75, "isotope": "17O", "quadrupole_coupling_size_MHz": 8.3, "highest_NQR_line_MHz": 2.29}, "O7": {"Vzz_1e21_V_per_m2": -12.4, "asymmetry": 0.44, "isotope": "17O", "quadrupole_coupling_size_MHz": 7.67, "highest_NQR_line_MHz": 2.22}, "O8": {"Vzz_1e21_V_per_m2": -12.2, "asymmetry": 0.35, "isotope": "17O", "quadrupole_coupling_size_MHz": 7.55, "highest_NQR_line_MHz": 2.21}, "O9": {"Vzz_1e21_V_per_m2": 10.6, "asymmetry": 0.94, "isotope": "17O", "quadrupole_coupling_size_MHz": 6.55, "highest_NQR_line_MHz": 1.75}}}, "structure": {"cell": {"a": 7.275, "b": 8.508, "c": 11.87, "alpha": 74.52, "beta": 86.93, "gamma": 85.4}, "sites": [["N", "2i", 0.0076, 0.2061, 0.0661], ["H", "2i", 0.0603, 0.0996, 0.3552], ["H", "2i", 0.093, 0.115, 0.5637], ["H", "2i", 0.102, 0.3754, 0.8502], ["H", "2i", 0.0964, 0.304, 0.5309], ["H", "2i", 0.1408, 0.7278, 0.7961], ["H", "2i", 0.1794, 0.1323, 0.9392], ["H", "2i", 0.2118, 0.1591, 0.7177], ["H", "2i", 0.3636, 0.7549, 0.9123], ["H", "2i", 0.3903, 0.956, 0.0818], ["H", "2i", 0.4176, 0.1316, 0.7445], ["H", "2i", 0.4291, 0.3817, 0.9278], ["Nd", "2i", 0.2989, 0.689, 0.4964], ["C", "2i", 0.024, 0.8024, 0.8182], ["C", "2i", 0.0453, 0.6279, 0.1313], ["C", "2i", 0.0753, 0.4825, 0.3399], ["C", "2i", 0.0882, 0.1009, 0.2646], ["C", "2i", 0.1166, 0.703, 0.0211], ["C", "2i", 0.1586, 0.1215, 0.032], ["C", "2i", 0.1624, 0.5584, 0.2229], ["C", "2i", 0.2382, 0.9999, 0.2339], ["C", "2i", 0.2744, 0.0241, 0.1116], ["C", "2i", 0.3066, 0.6973, -0.0015], ["C", "2i", 0.3542, 0.5581, 0.2031], ["C", "2i", 0.4073, 0.0432, 0.515], ["C", "2i", 0.423, 0.6224, 0.0895], ["C", "2i", 0.4888, 0.4815, 0.2977], ["O", "2i", 0.0217, 0.2133, 0.574], ["O", "2i", 0.0808, 0.5707, 0.6575], ["O", "2i", 0.1648, 0.4756, 0.4299], ["O", "2i", 0.2668, 0.9602, 0.5361], ["O", "2i", 0.2948, 0.1193, 0.7817], ["O", "2i", 0.3342, 0.8939, 0.3081], ["O", "2i", 0.4077, 0.1889, 0.5164], ["O", "2i", 0.4277, 0.6515, 0.7039], ["O", "2i", 0.4823, 0.4449, 0.6244]], "relaxed_in": "r²SCAN+rVV10", "starting_structure": "a measured one from the Crystallography Open Database"}, "ground_state": {"method": "r²SCAN+rVV10", "program": "our DFT code", "energy_above_hull_meV_per_atom": 172, "magnetic_order_without_4f_moments": "none"}, "notes_on_the_results": {"notes": ["In 10²¹ V/m², Vzz comes out as −8.58 (asymmetry 0.16) at Nd. That isn't given as a value, since the 4f electrons are frozen as a round shell, which leaves out their own gradient.", "By Löwdin's projections, N's p orbital along the axis of Vzz holds 1.45 electrons, and the two across it 1.20 each on average. These counts move charge from anions to cations, so they compare only between sites with like neighbours, and to about 0.03 electron. In our tests such counts followed large changes of a gradient, but not always those of about 10%.", "Where the asymmetry is near 1, Vzz's sign and axis say little."]}, "run_times": {"this_property": ["Our DFT code, r²SCAN+rVV10 single point with electric field gradients (72 atoms, 72 k-points): 56 s on 16 vCPUs (AMD EPYC).", "Our DFT code, r²SCAN+rVV10 single point (72 atoms, 72 k-points): 81 s on 16 vCPUs (AMD EPYC).", "Together these used 37 vCPU-minutes."]}}